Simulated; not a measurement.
{"formula": "CrF3", "space_group": "P4/mbm", "property": "infrared spectrum", "method": {"name": "r²SCAN+U (U = 1 eV on Cr), from the harmonic vibrations at Γ and the Born charges, with those charges from Berry phases, and with the electronic permittivity in HSE06", "program": "dft", "known_error": "In our tests of r²SCAN on 200 measured infrared and Raman lines of 41 crystals, half of the frequencies were within 1.6% and nine in ten within 7%, soft ones worst, but no intensity was compared with a measurement; none of those tests was on a magnet."}, "notes": ["In our tests HSE06's electronic permittivity was 5% below the measured one in MnO, and 7 to 25% below PBEsol+U's in four oxides.", "Only a few kinds of bond are examined in naming a mode's motion, so it may also stretch others.", "The lines are at their harmonic, transverse frequencies. Stability away from Γ wasn't calculated. Intensities are areas, averaged over directions and for a mole of the formula as it's written. A relative one has the largest as 100, and is null where symmetry forbids the line. Brackets give the direction of the field that is absorbed. Only the main shares of the kinetic energy are given.", "The remaining notes are on the crystal's structure and ground state.", "In our tests on five chlorides and bromides, the gap in r²SCAN with a U was up to 1.5 eV too narrow. We have tested no fluoride, whose gap may be several eV too narrow.", "r²SCAN+U can choose the wrong magnetic order, or give one to a crystal that really has none."], "values": {"infrared_active_lines": 7, "strongest_line_cm-1": 541, "its_intensity_km_per_mol": 1080, "total_intensity_km_per_mol": 1909, "highest_polar_longitudinal_frequency_cm-1": 748, "lines": [{"frequency_cm-1": 177, "symmetry": "A1u", "relative_intensity": null, "raman_active": false, "kinetic_energy": "Cr 77%, F 23%"}, {"frequency_cm-1": 182, "symmetry": "Eg", "relative_intensity": null, "raman_active": true, "kinetic_energy": "F 100%"}, {"frequency_cm-1": 182, "symmetry": "Eu (⊥ c)", "relative_intensity": 0, "raman_active": false, "kinetic_energy": "F 92%"}, {"frequency_cm-1": 188, "symmetry": "A1g", "relative_intensity": null, "raman_active": true, "kinetic_energy": "F 100%"}, {"frequency_cm-1": 205, "symmetry": "B1u", "relative_intensity": null, "raman_active": false, "kinetic_energy": "F 100%"}, {"frequency_cm-1": 216, "symmetry": "Eu (⊥ c)", "relative_intensity": 1, "raman_active": false, "kinetic_energy": "F 96%"}, {"frequency_cm-1": 274, "symmetry": "A2u (∥ c)", "relative_intensity": 7, "raman_active": false, "kinetic_energy": "F 69%, Cr 31%"}, {"frequency_cm-1": 282, "symmetry": "Eu (⊥ c)", "relative_intensity": 13, "raman_active": false, "kinetic_energy": "F 70%, Cr 30%"}, {"frequency_cm-1": 317, "symmetry": "B2g", "relative_intensity": null, "raman_active": true, "kinetic_energy": "F 100%"}, {"frequency_cm-1": 436, "symmetry": "Eu (⊥ c)", "relative_intensity": 1, "raman_active": false, "kinetic_energy": "Cr 88%"}, {"frequency_cm-1": 541, "symmetry": "Eu (⊥ c)", "relative_intensity": 100, "raman_active": false, "kinetic_energy": "F 78%, Cr 22%", "motion": "stretches Cr–F"}, {"frequency_cm-1": 549, "symmetry": "B1g", "relative_intensity": null, "raman_active": true, "kinetic_energy": "F 100%", "motion": "stretches Cr–F"}, {"frequency_cm-1": 552, "symmetry": "A1u", "relative_intensity": null, "raman_active": false, "kinetic_energy": "F 77%, Cr 23%", "motion": "stretches Cr–F"}, {"frequency_cm-1": 553, "symmetry": "A2u (∥ c)", "relative_intensity": 54, "raman_active": false, "kinetic_energy": "F 78%, Cr 22%", "motion": "stretches Cr–F"}, {"frequency_cm-1": 658, "symmetry": "A2g", "relative_intensity": null, "raman_active": false, "kinetic_energy": "F 100%", "motion": "stretches Cr–F"}]}, "structure": {"cell": {"a": 5.25, "c": 3.806}, "sites": [["Cr", "2a", 0, 0, 0], ["F", "2b", 0, 0, 0.5], ["F", "4g", 0.1914, 0.6914, 0]], "relaxed_in": "r²SCAN+U (U = 1 eV on Cr)", "starting_structure": "a guess, made by putting other elements into another crystal's structure, and relaxing or resizing it with learned potentials"}, "ground_state": {"method": "r²SCAN+U", "program": "dft", "energy_above_hull_meV_per_atom": 22, "magnetic_order": "antiferromagnetic"}, "notes_on_the_results": {"notes": ["By symmetry, the optical modes are A1g + B1g + B2g + Eg, seen in Raman spectra alone; 2A2u + 5Eu, seen in infrared spectra alone; and 2A1u + A2g + B1u, seen in neither.", "The Born charges, as means over directions and each element's atoms, are 3.68 for Cr and −1.23 for F. A line's dipole needn't follow from the mean Born charges, since their principal values run from −2.71 to −0.51 for F.", "The remaining notes are on the crystal's structure and ground state.", "The crystal lies 22 meV per atom above another structure of this formula, a measured one (COD 2102652) in space group R-3c."]}, "run_times": {"this_property": ["r²SCAN+U finite-difference Γ-point phonons with their ground state (16 atoms, 75 k-points, spin-polarised): 70 s on 16 vCPUs (Intel Xeon).", "r²SCAN+U single point with Berry-phase polarisation, 6 runs (16 atoms, 75 k-points, spin-polarised): 16 to 53 s each on 4 vCPUs (Intel Xeon), summing to 4.0 min.", "r²SCAN+U single point with Berry-phase polarisation, 2 runs (16 atoms, 75 k-points, spin-polarised): 22 to 25 s each on 16 vCPUs (Intel Xeon).", "HSE06 single point (16 atoms, 18 k-points, spin-polarised): 8 s on 16 vCPUs (Intel Xeon).", "HSE06 DFPT permittivity and Born charges with their ground state (16 atoms, 18 k-points, further k-points of its own for the field's response, spin-polarised): 2.2 min on 16 vCPUs (Intel Xeon).", "Together these used 85 vCPU-minutes."]}}